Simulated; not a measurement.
{"formula": "CaAg4", "space_group": "I4/m", "property": "electric field gradients and quadrupole couplings", "method": {"name": "r²SCAN", "program": "dft", "known_error": "In our tests on 74 crystals, 83 quadrupole couplings of various elements lay typically 10% from the measured ones, and within 25% four times in five, though small ones can be far off."}, "notes": ["The gradients are for atoms at rest. Vzz is the tensor's principal value of largest size. A coupling is the size of eQVzz/h, for the isotope's tabulated quadrupole moment Q (Stone, IAEA, INDC(NDS)-0833, 2021)."], "caution": "Some of these results are doubtful; see the notes after them.", "values": {"sites": {"Ca": {"Vzz_1e21_V_per_m2": -1.13, "asymmetry": 0.0, "Vzz_axis": "along c", "isotope": "43Ca", "quadrupole_coupling_size_MHz": 1.12, "highest_NQR_line_MHz": 0.239}, "Ag": {"Vzz_1e21_V_per_m2": -3.95, "asymmetry": 0.37}}}, "structure": {"cell": {"a": 6.652, "c": 4.436}, "sites": [["Ca", "2a", 0, 0, 0], ["Ag", "8h", 0.1949, 0.4179, 0]], "relaxed_in": "r²SCAN", "starting_structure": "a calculated one from the Alexandria database"}, "ground_state": {"method": "r²SCAN", "program": "dft", "energy_above_hull_meV_per_atom": 45, "magnetic_order": "none"}, "notes_on_the_results": {"notes": ["At Ag, a coarser mesh of k-points may change the gradient by up to a quarter, or by 0.04 × 10²¹ V/m² where it is small."]}, "run_times": {"this_property": ["r²SCAN single point with electric field gradients (5 atoms, 4,860 k-points): 15 s on 16 vCPUs (AMD EPYC).", "r²SCAN single point with electric field gradients (5 atoms, 2,048 k-points): 25 s on 4 vCPUs (AMD EPYC).", "Together these used 5.7 vCPU-minutes."]}}